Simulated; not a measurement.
{"formula": "CaNi3(CO3)4", "space_group": "R32", "property": "magnetic ground state among collinear orders", "method": {"name": "r²SCAN+U (U = 2.4 eV on Ni)", "program": "dft", "known_error": "On oxides and halides with a U in our tests, it told rightly whether a magnet has a net moment or is an antiferromagnet in 158 of 184, missed measured ordered moments by 0.3 μB on average, and gave an order to 10 of 11 that really have none. Its competing phases and elements may have used one too. Put on one zero, their energies agreed within 0.13 meV per atom in nine of ten, but about one magnetic run in fifty ended in another state."}, "notes": ["The moments are spins alone, and a site's is that within a sphere whose radius is about 0.4 of its atom's shortest bond.", "A label such as O1 counts that element's sites, in the structure's order.", "In our tests on oxides of divalent Mn or Ni, the gap in r²SCAN with a U was mostly too narrow, by up to 1.8 eV."], "caution": "Some of these results are doubtful; see the notes after them.", "structure": {"cell": {"a": 9.466, "c": 7.713}, "sites": [["Ca", "3a", 0, 0, 0], ["Ni", "9d", 0.5435, 0, 0], ["C", "3b", 0, 0, 0.5], ["C", "9e", 0.4547, 0, 0.5], ["O", "9e", 0.5913, 0, 0.5], ["O", "9e", 0.8643, 0, 0.5], ["O", "18f", 0.0109, 0.2078, 0.1823]], "relaxed_in": "r²SCAN+U (U = 2.4 eV on Ni)", "starting_structure": "a calculated one from the Open Quantum Materials Database"}, "values": {"magnetic_order": "ferrimagnetic", "kind_of_order_is_decided_in_this_method": false, "net_moment_μB_per_formula_unit": 2.0, "magnetisation_T": 0.12, "site_moments_μB": {"Ni": [1.72, -1.72], "O1": [0.05, 0.0], "O2": [0.05, 0.0]}, "list_of_orders": [{"order": "the ground state's order (spins opposed in 2/3 of the Ni–Ni pairs at 3.27 Å and 2/3 at 4.30 Å)", "energy_meV_per_magnetic_atom": -0.7}, {"order": "spins opposed in all of the Ni–Ni pairs at 3.27 Å and 1/3 at 4.30 Å", "energy_meV_per_magnetic_atom": -0.5}, {"order": "spins opposed in all of the Ni–Ni pairs at 3.27 Å and all at 4.30 Å", "energy_meV_per_magnetic_atom": -0.2}, {"order": "parallel spins", "energy_meV_per_magnetic_atom": 0}]}, "ground_state": {"method": "r²SCAN+U", "program": "dft", "energy_above_hull_meV_per_atom": 22}, "notes_on_the_results": {"notes": ["By their coarse meshes of k-points, the list's energies can be several meV off.", "The lowest orders that were compared lie within 1 meV per magnetic atom of each other, so in this method the crystal would order only below about 10 K, if at all, unless other pairs of spins couple more strongly.", "The magnetic order is undecided, since the lowest states are too close to rank with confidence. One of them has opposed spins and no net moment, and the values are for another. Spins are opposed in 2/3 of the Ni–Ni pairs at 3.27 Å and in 2/3 at 4.30 Å.", "This is the lowest state found from nine collinear starts. The list's distances and energies, per Ni, are from rougher runs with fewer k-points, on the structure relaxed from parallel spins. With the full k-points, and relaxed only where that promised a gain, this state lies 0.7 meV per Ni below parallel spins. Relaxing this order promised next to no gain, so its structure is the one to which the parallel start relaxed. The gap depends on the order: in r²SCAN+U and on the same k-points, another state, with opposed spins and no net moment, has a gap that is 0.20 eV wider. In the rougher runs, an opposed order at +0.1 meV per Ni has a gap in r²SCAN+U that is 0.39 eV wider than parallel spins'. The list leaves out further states, from +0.1 up."]}}